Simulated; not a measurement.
{"formula": "Ba2Pd6SbP", "space_group": "R-3m", "property": "electric field gradients and quadrupole couplings", "method": {"name": "r²SCAN", "program": "dft", "known_error": "In our tests on 74 crystals, 83 quadrupole couplings of various elements lay typically 10% from the measured ones, and within 25% four times in five, though small ones can be far off."}, "notes": ["The gradients are for atoms at rest. Vzz is the tensor's principal value of largest size. A coupling is the size of eQVzz/h, for the isotope's tabulated quadrupole moment Q (Stone, IAEA, INDC(NDS)-0833, 2021).", "Spin–orbit coupling is left out, which can move the gradients at and beside Sb. In our tests it moved some heavy elements' by next to nothing, and Bi's in Bi₂Se₃ by over half."], "caution": "Some of these results are doubtful; see the notes after them.", "values": {"sites": {"Ba": {"Vzz_1e21_V_per_m2": -1.13, "asymmetry": 0.0, "isotope": "137Ba", "quadrupole_coupling_size_MHz": 6.46, "highest_NQR_line_MHz": 3.23}, "Pd": {"Vzz_1e21_V_per_m2": null}, "Sb": {"Vzz_1e21_V_per_m2": -6.78, "asymmetry": 0.0, "Vzz_axis": "along c", "isotope": "121Sb", "quadrupole_coupling_size_MHz": 89.0, "highest_NQR_line_MHz": 26.7}, "P": {"Vzz_1e21_V_per_m2": 2.92, "asymmetry": 0.0}}}, "structure": {"cell": {"a": 6.547, "c": 17.937}, "sites": [["Ba", "6c", 0, 0, 0.2804], ["Pd", "18h", 0.1455, 0.8545, 0.1148], ["Sb", "3a", 0, 0, 0], ["P", "3b", 0, 0, 0.5]], "relaxed_in": "r²SCAN", "starting_structure": "a calculated one from the Alexandria database"}, "ground_state": {"method": "r²SCAN", "program": "dft", "energy_above_hull_meV_per_atom": 18, "magnetic_order": "none"}, "notes_on_the_results": {"notes": ["In 10²¹ V/m², Vzz comes out as −7.22 (asymmetry 0.79) at Pd. That isn't given as a value, since it's what is left of large parts that cancel, on which our codes have disagreed.", "By Löwdin's projections, Sb's p orbital along the axis of Vzz holds 1.23 electrons, and the two across it 1.21 each on average. These counts move charge from anions to cations, so they compare only between sites with like neighbours, and to about 0.03 electron. In our tests an imbalance of under 0.2 electron followed the gradient poorly.", "At Ba and P, a coarser mesh of k-points may change the gradient by up to a quarter, or by 0.04 × 10²¹ V/m² where it is small."]}, "run_times": {"this_property": ["r²SCAN single point with electric field gradients, 2 runs (10 atoms): 13 s (1,024 k-points) and 18 s (2,000 k-points) on 16 vCPUs (AMD EPYC).", "r²SCAN single point (10 atoms, 432 k-points): 25 s on 4 vCPUs (AMD EPYC).", "Together these used 9.9 vCPU-minutes."]}}